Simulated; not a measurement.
{"formula": "Fr2HgPo2", "space_group": "C2/m", "property": "refractive index and optical absorption", "method": {"name": "r²SCAN with spin–orbit coupling, by independent particles, with the shift that would give HSE06's gap without the coupling, and without excitons, local fields or phonons", "program": "dft", "known_error": "In our tests it missed 15 measured gaps of compounds of Tl, Pb or Bi by 0.4 eV on average, mostly too low, and eight refractive indices were 4% too high."}, "notes": ["Each transition is smeared by 0.1 eV, which limits how well an onset is placed.", "The remaining notes are on the crystal's structure and ground state.", "Nearly all the compounds of Fr and Po from which the hull is built are copies of like elements' compounds, so a missing competing phase is likelier than usual.", "Without spin–orbit coupling, the gap in r²SCAN+rVV10 of a compound of Pb, Bi or Po can be far wider than the real one, as it is in PbTe and Bi₂Te₃.", "With spin–orbit coupling a gap in r²SCAN+rVV10 is usually too narrow, so it needn't be nearer the real one than the gap without."], "structure": {"cell": {"a": 16.672, "b": 6.241, "c": 5.166, "beta": 106.86}, "sites": [["Fr", "4i", 0.3533, 0, 0.118], ["Hg", "2a", 0, 0, 0], ["Po", "4i", 0.1487, 0, 0.3925]], "relaxed_in": "r²SCAN+rVV10", "starting_structure": "a guess, made by putting other elements into another crystal's structure, with its cell estimated from like compounds, by learned potentials and a fit to DFT's volumes"}, "values": {"refractive_index_at_long_wavelengths": 2.48, "electronic_permittivity": 6.16, "refractive_index_at_589_nm": 3.25, "refractive_index_at_589_nm_by_polarisation": {"along b": 2.43, "at 25° from c": 2.53, "at 42° from a": 4.41}, "birefringence_at_long_wavelengths": 0.719, "birefringence_at_589_nm": 1.981, "abbe_number": null, "onset_of_direct_absorption_at_1_per_μm_eV": 1.45, "onset_above_band_gap_eV": 0.42, "onset_of_direct_absorption_at_10_per_μm_eV": 2.16, "direct_absorption_at_589_nm_per_μm": 6.9, "efficiency_of_an_ideal_solar_cell_0.5_μm_thick_by_direct_absorption_percent": 20.4}, "ground_state": {"method": "r²SCAN+rVV10", "program": "dft", "energy_above_hull_meV_per_atom": 24, "magnetic_order": "none"}, "notes_on_the_results": {"notes": ["Every transition is moved up by 0.27 eV, which without the coupling would make the least direct gap 1.86 eV, as in HSE06. The coupling narrows r²SCAN's least direct gap by 0.50 eV, to 1.09 eV, which the shift makes 1.36 eV. It narrows r²SCAN's band gap by 0.48 eV, and the same change turns the 1.50 eV in HSE06 into 1.03 eV.", "Some polarisation reaches 1 per μm at 1.39 eV, and at 1.78 eV all of them do, a spread of 0.38 eV. The first polarisation lies along b and the last at 44° from c, 90° apart.", "Up to 8 eV, the mean ε₂, smoothed by 0.1 eV, has peaks of 7.0 at 2.5 eV, 7.1 at 3.4 eV, 4.8 at 5.0 eV and 3.5 at 6.9 eV.", "Light of 589 nm lies above the direct gap, so the index there is the real part of a complex one, which we haven't tested and which can change fast with the wavelength. The mean index doesn't rise from 656 nm to 486, where it is 2.98 and 2.81, so it has no Abbe number.", "Sunlight (AM1.5G) offers 46.9 mA/cm² above the band gap of 1.03 eV, of which a film 500 nm thick on a mirror, with no reflection at its front, absorbs 30.6 by direct transitions. With only the radiative loss of a perfect absorber with that gap, a film's efficiency would be 20.4%. With so indirect a gap a real film also absorbs with a phonon's help, as silicon does, and could be far more efficient.", "Without the coupling, by the same functional and shift, absorption would reach 1 per μm at 1.96 eV, which is 0.46 eV above its band gap of 1.50 eV; the spread between polarisations would be 0.40 eV; at 589 nm the absorption would be 2.4 per μm and the index 2.88; a film's efficiency would be 17.2%."]}, "run_times": {"this_property": ["r²SCAN single point, 2 runs (5 atoms): 11 s (36 k-points) and 44 s (147 k-points) on 4 vCPUs (Intel Xeon).", "r²SCAN single point with band energies, 2 runs (5 atoms, 36 k-points): 12 s (bands at 10 k-points) and 29 s (bands at 86 k-points) on 4 vCPUs (Intel Xeon).", "HSE06 single point with band energies (5 atoms, 75 k-points, bands at 4 k-points): 25 s on 32 vCPUs (Intel Xeon).", "r²SCAN+SOC single point with band energies (5 atoms, 36 k-points, with a search for the band edges over many further k-points): 1.7 min on 16 vCPUs (Intel Xeon).", "r²SCAN+SOC single point with independent-particle optics (5 atoms, 216 k-points, 1,728-point k-mesh for the optics, 84 empty bands): 1.8 h on 16 vCPUs (AMD EPYC).", "r²SCAN single point with independent-particle optics (5 atoms, 216 k-points, 1,728-point k-mesh for the optics, 42 empty bands): 2.0 min on 16 vCPUs (Intel Xeon).", "r²SCAN single point with independent-particle optics (5 atoms, 75 k-points, 42 empty bands, k·p interpolation between the k-points): 12 min on 4 vCPUs (Intel Xeon).", "Together these used 30 vCPU-hours."]}}